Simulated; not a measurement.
{"material": "P4₁2₁2 SiO₂(001) on Im-3m Ta(100)", "what": "A dielectric film's permittivity, and the inverse capacitance of its ideal interface, calculated in r²SCAN+rVV10", "check_against_measurements": "The interface capacitance from this method failed its check against measurements, so it is only an ideal, abrupt interface's and shouldn't be taken for a real device's. On six measured capacitors it did worse than guessing, being about 60 m²/F too low for two of amorphous Al₂O₃, for which sapphire stood in, and from 7 too low to 9 too high for the others. The permittivities were far better than guessing, but also missed the bars that were set beforehand: the static one through a few crystals with soft modes, and the electronic one narrowly.", "cell": {"method": "Both lattices are from r²SCAN+rVV10 in VASP, and the electrode is strained to fit the film. This is the pair's smallest fit, whose faces needn't be those that would grow. The learned potential PET-MAD, with D3's dispersion, relaxed 32 placings and chose the endings and how the two lie. r²SCAN+rVV10 in our DFT code then relaxed the stack to 0.01 eV/Å, within any symmetry that it nearly had, and with the electrode's last 3 Å held where that potential left it. The DFT runs have no spin. It wasn't searched for unstable modes, and nothing tests whether the two would react.", "film": {"bulk_lattice_lengths_A": [4.954, 4.954, 6.855], "atoms": 90, "thickness_between_outer_atoms_A": 25.7, "plane_at_the_interface_before_relaxing": "2 O"}, "electrode": {"bulk_lattice_lengths_A": [3.294, 3.294, 3.294], "atoms": 30, "thickness_between_outer_atoms_A": 8.8, "plane_at_the_interface_before_relaxing": "5 Ta", "strain_in_the_plane": "−4.9% and −4.9%"}, "shortest_distance_across": "2.08 Å, from the electrode's Ta to the film's O"}, "definitions": "The permittivity is along the film's normal. For a film of thickness t, 1/C per area is t/(ε ε₀) plus this one interface's inverse capacitance, and a capacitor's other interface adds its own. t counts from where the film would begin if all its atoms had the density of its middle, and each Å by which that plane is moved into the film adds 11.29/ε m²/F. A negative value only means that the film acts thinner than t. The added oxide thickness is the same quantity in Å of SiO₂. The electrode's imperfect screening is included. A small part of that, the Fermi level's rise within its bands, was worked out from its levels outside the program. Here t counts from 1.11 Å above the electrode's highest atom. Our DFT code's own output counts t from the input's dielectric_boundary, midway between the two sides, and lacks that small part, so it prints another value.", "with_relaxed_ions": {"method": "r²SCAN+rVV10, on 4×4 k-points with 0.15 eV of Gaussian smearing. A charged sheet over the film draws in 3×10¹² electrons per cm², and the values come from a straight line through the potential's change in the film. The ions relax in its field, at 0 K, with the film free along its normal and in shear but clamped in its plane. Constant forces cancel those that the first relaxation left.", "program": "Our DFT code (PAW, 500 eV)", "known_error": "The permittivity was a median of 4% from measurements at room temperature, on 39 crystals, but four of the five measured above 30 came out 18 to 110% too high. The inverse capacitance failed its check, and in trials on about 40 stacks a thicker film, a tighter relaxation or an electrode's finer k-mesh moved it by up to 0.8 m²/F, but for one that then fell into another structure.", "errors_from_the_lines_bend_and_any_leak_alone": {"permittivity": 0.04, "inverse_capacitance_m2_per_F": 0.4}, "static_permittivity": 3.88, "inverse_interface_capacitance_m2_per_F": -2.3, "added_oxide_thickness_A": -0.8}, "with_frozen_ions": {"method": "r²SCAN+rVV10, on 4×4 k-points with 0.15 eV of Gaussian smearing. A charged sheet over the film draws in 3×10¹² electrons per cm², and the values come from a straight line through the potential's change in the film. The ions are frozen.", "program": "Our DFT code (PAW, 500 eV)", "known_error": "The permittivity was 5% too high on average, against 36 measured crystals. This inverse capacitance wasn't compared with measurements. A k-mesh twice as fine moved it by up to 0.3 m²/F on ten electrodes. VASP repeated it within 0.5 on five of the six stacks that had a value in both codes.", "errors_from_the_lines_bend_and_any_leak_alone": {"permittivity": 0.002, "inverse_capacitance_m2_per_F": 0.06}, "electronic_permittivity": 2.24, "inverse_interface_capacitance_m2_per_F": -1.7, "added_oxide_thickness_A": -0.6}, "bulk_crystal": {"method": "The dielectric response of the film's bulk crystal in r²SCAN+rVV10, along the film's normal, at 0 K and in a fixed cell", "program": "our DFT code", "known_error": "Against measurements, the electronic value was 5% too high on average (41 crystals). The static one was a median of 5% off (43), but up to 60% too high where a mode is soft, and over three times too high in rutile.", "pressure_at_this_lattice_GPa": -0.6, "static_permittivity": 3.85, "electronic_permittivity": 2.24}, "structure": {"about": "As relaxed above. The first 90 atoms are the film's.", "cell_in_the_plane_A": [[4.954, 4.954], [-4.954, 4.954]], "symbols": "O Si O O Si O O Si O O Si O O Si O O Si O O Si O O Si O O Si O O Si O O Si O O Si O O Si O O Si O O Si O O Si O O Si O O Si O O Si O O Si O O Si O O Si O O Si O O Si O O Si O O Si O O Si O O Si O O Si O O Si O Ta Ta Ta Ta Ta Ta Ta Ta Ta Ta Ta Ta Ta Ta Ta Ta Ta Ta Ta Ta Ta Ta Ta Ta Ta Ta Ta Ta Ta Ta", "positions_A": "-1.17 5.70 40.30; -2.67 5.76 40.01; 1.15 4.61 40.31; 1.49 2.11 39.69; 1.55 3.66 39.11; 3.05 3.86 38.56; 0.54 3.73 37.84; 3.89 4.04 37.19; -1.29 5.40 36.89; -1.50 7.90 36.09; -1.60 6.36 35.62; -3.11 6.09 35.10; -0.59 6.08 34.39; 0.98 0.90 33.76; 1.23 4.43 33.46; 1.40 1.94 32.60; 1.55 3.49 32.19; 3.08 3.73 31.70; 0.57 3.83 30.95; 3.93 4.00 30.36; -1.26 5.47 30.01; -1.47 7.94 29.17; -1.60 6.40 28.73; -3.11 6.11 28.24; -0.60 6.09 27.50; 0.94 0.91 26.93; 1.30 4.42 26.74; 1.30 1.97 25.77; 1.55 3.52 25.42; 3.07 3.68 24.91; 0.57 4.00 24.25; 3.88 3.95 23.53; -1.28 5.46 23.14; -1.58 7.92 22.35; -1.59 6.38 21.85; -3.03 5.96 21.25; -0.49 6.18 20.70; 0.90 0.97 20.00; 1.59 4.64 20.06; 1.16 2.23 19.04; 1.61 3.74 18.73; 3.08 3.71 18.06; 0.50 4.41 17.75; -1.39 8.29 16.52; -1.74 6.65 16.28; 0.75 6.88 41.86; 0.49 6.10 40.60; -3.54 4.45 39.89; 0.83 6.86 39.14; -3.54 3.30 38.71; -2.00 3.23 38.22; 0.52 8.87 37.50; -0.92 3.84 37.19; 3.63 5.51 36.61; -0.99 3.03 35.80; -1.48 1.55 35.35; 1.92 6.54 34.91; -0.58 1.07 34.10; 0.90 5.97 33.80; -3.72 4.36 33.23; 1.04 6.83 32.44; -3.51 3.37 31.97; -1.95 3.41 31.53; 0.54 8.75 30.71; -0.94 3.93 30.39; 3.69 5.51 29.87; -1.07 3.04 29.05; -1.49 1.55 28.62; 1.90 6.52 28.21; -0.62 1.08 27.35; 0.94 5.97 27.03; -3.78 4.38 26.36; 1.14 6.82 25.66; -3.52 3.36 25.13; -1.97 3.44 24.68; 0.49 8.66 23.86; -0.90 3.97 23.60; 3.63 5.47 23.07; -0.83 3.00 22.31; -1.43 1.57 21.85; 1.98 6.78 21.44; -0.61 1.03 20.57; 1.06 6.16 20.26; -3.89 4.60 19.12; 1.21 6.96 18.87; 1.41 8.36 18.10; -2.02 3.52 17.61; 0.38 8.39 16.79; -0.65 3.84 16.75; -0.09 2.34 16.18; -0.51 0.82 6.00; -1.50 2.80 7.61; -0.51 0.82 9.35; -1.50 2.79 11.17; -0.47 0.80 12.85; -1.38 2.75 14.52; -2.49 4.78 6.00; 1.47 1.81 7.61; -2.49 4.78 9.34; 1.48 1.81 11.12; -2.49 4.81 12.89; 1.48 1.97 14.81; -1.50 7.76 6.00; 2.46 4.78 7.61; -1.49 7.76 9.35; 2.46 4.79 11.15; -1.46 7.74 12.86; 2.50 4.68 14.50; 1.47 6.77 6.00; 0.48 8.74 7.61; 1.47 6.76 9.34; 0.50 8.74 11.16; 1.43 6.76 12.92; 0.54 8.79 14.58; 0.48 3.79 6.00; -0.51 5.77 7.61; 0.48 3.79 9.35; -0.52 5.76 11.14; 0.49 3.79 12.85; -0.70 5.72 14.74"}, "run_times": ["structure search with the learned potential PET-MAD and D3 (120 atoms): 354 s on 16 vCPUs (Intel Xeon).", "r²SCAN+rVV10 relaxation of the stack in our DFT code (120 atoms): 1,361 s on 16 vCPUs (AMD EPYC).", "r²SCAN+rVV10 gating of the stack with frozen ions in our DFT code (120 atoms): 703 s on 16 vCPUs (AMD EPYC).", "r²SCAN+rVV10 gating of the stack with relaxed ions in our DFT code (120 atoms): 2,320 s on 32 vCPUs (AMD EPYC).", "r²SCAN+rVV10 dielectric response of the bulk crystal in our DFT code (12 atoms): 39 s on 16 vCPUs (AMD EPYC)."]}